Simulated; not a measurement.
{"formula": "Ba2Nb2O7", "space_group": "C2/m", "property": "Seebeck coefficient against doping and temperature", "of": {"carriers": "electrons"}, "method": {"name": "Boltzmann equation at a constant relaxation time, on r²SCAN's bands with spin–orbit coupling", "program": "The DFT code and BoltzTraP2 26.3.1", "known_error": "In our only tests with gaps over 1 eV in r²SCAN, on three oxides and TiCoSb, whose gaps reach 2.2 eV, it fell short of all 14 measured coefficients, typically by a third."}, "notes": ["BoltzTraP2 interpolated the bands from 161 k-points that symmetry leaves distinct, and misses further points near the edges by about 1 meV.", "Each mass is that of one parabolic band with as many electrons and the same conductivity or Seebeck coefficient.", "The values without an axis are for grains of all orientations side by side. In so low a symmetry the axes are the conductivity's principal ones, which are found anew at each doping and temperature.", "While one sign of carrier conducts, the coefficient depends on how the relaxation time changes with energy, and not on its length. The second set of values has scattering in proportion to the density of states, which in doped crystals missed measurements by more, nearly always falling short, and sometimes had the wrong sign.", "The highest power factor is sought among the dopings of 10¹⁷ to 10²¹ per cm³ that give the coefficient the carriers' own sign, and leave the Fermi level within 0.5 eV of the gap.", "Doping only moves the Fermi level in the static crystal's bands, which is crude at 10²¹ per cm³. Phonon drag and polarons are left out, and whether the crystal can be so doped or so heated isn't calculated.", "The remaining notes are on the crystal's structure and ground state.", "In a wide-gap oxide of Ti, V, Nb, Ta, Mo or W, the gap in r²SCAN is typically 0 to 15% below the measured edge of absorption, by our tests."], "caution": "The crystal's structure or ground state is in some doubt; see the notes after the results.", "values": {"net_doping_per_cm3": [1e+18, 1e+19, 1e+20, 1e+21], "seebeck_coefficient_microvolt_per_K": {"300 K": [-509, -321, -179, -60], "600 K": [-669, -472, -283, -120], "900 K": [-742, -544, -348, -168]}, "seebeck_coefficient_with_scattering_by_density_of_states_microvolt_per_K": {"300 K": [-394, -202, -33, -1], "600 K": [-534, -336, -147, -9], "900 K": [-622, -424, -229, -65]}, "seebeck_coefficient_by_axis_microvolt_per_K": {"best conducting": {"300 K": [-517, -329, -192, -68], "600 K": [-684, -486, -295, -123], "900 K": [-747, -549, -352, -166]}, "second": {"300 K": [-529, -341, -192, -51], "600 K": [-666, -469, -278, -110], "900 K": [-734, -536, -340, -158]}, "third": {"300 K": [-473, -283, -137, -61], "600 K": [-645, -449, -264, -133], "900 K": [-746, -548, -355, -190]}}, "conductivity_over_relaxation_time_1e18_per_ohm_m_s": {"300 K": [0.033, 0.32, 2.5, 14], "600 K": [0.017, 0.17, 1.6, 11], "900 K": [0.01, 0.1, 1.0, 8.0]}, "conductivity_over_relaxation_time_by_axis_1e18_per_ohm_m_s": {"best conducting": {"300 K": [0.038, 0.37, 3.0, 20], "600 K": [0.021, 0.21, 2.0, 15], "900 K": [0.014, 0.14, 1.3, 11]}, "second": {"300 K": [0.034, 0.34, 2.8, 16], "600 K": [0.019, 0.19, 1.7, 12], "900 K": [0.011, 0.11, 1.1, 8.4]}, "third": {"300 K": [0.028, 0.27, 1.7, 6.5], "600 K": [0.011, 0.11, 0.94, 5.7], "900 K": [0.0063, 0.063, 0.61, 4.7]}}, "fermi_level_above_the_conduction_band_bottom_eV": {"300 K": [-0.08, -0.01, 0.06, 0.16], "600 K": [-0.26, -0.14, -0.02, 0.13], "900 K": [-0.48, -0.3, -0.12, 0.08]}, "conductivity_mass_in_electron_masses": {"300 K": [0.84, 0.88, 1.1, 2.0], "600 K": [1.7, 1.7, 1.8, 2.6], "900 K": [2.7, 2.7, 2.8, 3.5]}, "seebeck_mass_in_electron_masses": {"300 K": [1.1, 1.2, 1.7, 2.1], "600 K": [2.0, 2.0, 2.1, 2.3], "900 K": [2.3, 2.3, 2.3, 2.4]}, "highest_power_factor_over_relaxation_time_1e10_W_per_m_K2_s": {"300 K": 9.5, "600 K": 17, "900 K": 23}, "doping_at_that_power_factor_per_cm3": {"300 K": 3e+20, "600 K": 5e+20, "900 K": 9e+20}, "seebeck_coefficient_at_that_power_factor_microvolt_per_K": {"300 K": -133, "600 K": -168, "900 K": -178}, "gap_of_these_bands_eV": 4.81}, "structure": {"cell": {"a": 8, "b": 10.5, "c": 5.454, "beta": 101.44}, "sites": [["Ba", "4g", 0, 0.3024, 0], ["Nb", "4i", 0.2239, 0, 0.4161], ["O", "2c", 0, 0, 0.5], ["O", "4i", 0.3845, 0, 0.7057], ["O", "8j", 0.2411, 0.1432, 0.2315]], "relaxed_in": "r²SCAN", "starting_structure": "a calculated one from the Alexandria database"}, "ground_state": {"method": "r²SCAN", "program": "dft", "energy_above_hull_meV_per_atom": 105, "magnetic_order": "none"}, "notes_on_the_results": {"notes": ["The bands have a gap of 4.81 eV, against a gap of 4.81 eV without spin–orbit coupling.", "Within 0.3 eV of their bottom, the conduction bands have minima at Γ (one valley), at the zone-boundary point k = (0.5, 0.5, 0) (one valley, 0.09 eV higher), at a point near k = (0.18, 0.02, −0.01) (2 valleys, 0.20 eV higher), at the zone-boundary point k = (0, 1, 0.5) (one valley, 0.23 eV higher) and further off at other points. Here k is in the reciprocal axes of the conventional cell. Valleys with a barrier of under 15 meV between them count as one.", "The remaining notes are on the crystal's structure and ground state.", "Another structure of this formula, one built by analogy with a form of Sr₂Nb₂O₇, in space group Cmc2_1, lies 95 meV per atom below the crystal."]}, "run_times": {"this_property": ["r²SCAN+SOC single point with band energies, 3 runs (11 atoms, 48 k-points): from 6 s (bands at 5 k-points) to 22 s (bands at 129 k-points) on 16 vCPUs (AMD EPYC), summing to 48 s.", "BoltzTraP2, band interpolation and Boltzmann transport (11 atoms, 14 bands, 161 irreducible k-points): 6 s on 4 vCPUs (Intel Xeon).", "BoltzTraP2, band interpolation and search for valleys (11 atoms, 14 bands, 161 irreducible k-points): 3 s on 4 vCPUs (Intel Xeon).", "Together these used 13 vCPU-minutes."]}}